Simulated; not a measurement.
{"formula": "Ba2YO3F", "space_group": "P4/nmm", "property": "band gap", "method": {"name": "HSE06, without phonons or spin–orbit coupling, but for the values that name the coupling", "program": "dft"}, "structure": {"origin_choice": 2, "cell": {"a": 4.367, "c": 13.661}, "sites": [["Ba", "2c", 0.25, 0.25, 0.1017], ["Ba", "2c", 0.25, 0.25, 0.38], ["Y", "2c", 0.25, 0.25, 0.7595], ["O", "2c", 0.25, 0.25, 0.919], ["O", "4f", 0.75, 0.25, 0.2642], ["F", "2c", 0.25, 0.25, 0.5746]], "relaxed_in": "r²SCAN", "starting_structure": "a calculated one, made by putting other elements into a structure from the Materials Project or the Crystallography Open Database and relaxing it with the learned potential PET-OMat"}, "values": {"band_gap_eV": 4.94, "gap_type": "direct", "valence_top_at": "Γ", "conduction_bottom_at": "Γ", "least_direct_gap_eV": 4.94, "band_gap_with_spin_orbit_eV": 4.89}, "ground_state": {"method": "r²SCAN", "program": "dft", "energy_above_hull_meV_per_atom": 7, "band_gap_eV": 3.88, "magnetic_order": "none"}, "notes_on_the_results": {"notes": ["The valence bands are as high at Z, to within 0.01 eV.", "The gap with spin–orbit coupling is HSE06's, less the 0.05 eV that the coupling takes from the gap in r²SCAN on this structure."], "on_the_method": {"known_error": "In our tests on crystals other than halides to which it gave 4 to 6 eV, HSE06 missed 14 measured band gaps by 0.4 eV on average, nearly always too narrow, and 28 edges of absorption by as much, either way."}}, "run_times": {"this_property": ["HSE06 single point with band energies (14 atoms, 18 k-points, bands at 5 k-points): 14 s on 16 vCPUs (AMD EPYC).", "r²SCAN+SOC single point with band energies (14 atoms, 32 k-points, with a search for the band edges over many further k-points): 10 s on 16 vCPUs (AMD EPYC).", "Together these used 6.4 vCPU-minutes.", "Of these, the runs added for a study of the band edges with spin–orbit coupling (methods run: r²SCAN+SOC) used 2.7 vCPU-minutes.", "A calculation may also rest on runs that weren't added for it."]}}